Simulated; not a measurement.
{"formula": "MgFe2O4", "space_group": "Fd-3m", "property": "phonon spectrum", "method": {"name": "harmonic phonons by finite displacements in r²SCAN+U", "program": "The DFT code for the forces and phonopy 4.13 for the interpolation, with our own scripts for the force constants and sums", "known_error": "In our tests of r²SCAN on magnetic insulators, mostly with a U, the highest optical frequency at Γ, without any longitudinal shift, was typically 1% from the measured one and at worst 35% (17 crystals), and the entropy, which lacks the spins' part, up to 22% too low (4)."}, "notes": ["The force constants are from frozen waves at 4 distinct wavevectors, on a superlattice that is at least 11 Å across.", "Its magnetic state has less symmetry than its space group, as has any distortion that comes with it, which can split modes, and where it makes two kinds of one named point, the softer is listed.", "The LO–TO splitting is from Born charges and ε∞ found by perturbation theory with PBEsol+U, on the crystal as relaxed in PBEsol+U, with a U of 3.5 eV on Fe, so the longitudinal modes and the highest frequency are less sure than the rest.", "The sums over the modes are given whether or not the crystal survives to each temperature, and leave out anharmonicity, thermal expansion and the spins' part.", "An instability between the calculated wavevectors could be missed, as could a weak one to a uniform strain.", "The Debye temperature is that of a Debye spectrum with the same mean frequency, and can lie far from the usual one, which rests on the sound waves.", "The dispersion's lines are in the reciprocal axes of the conventional cell, and run from Γ up to the wave that doubles the primitive cell. A point with * is interpolated, which is least sure for the lowest branches, and can make a real mode imaginary. At ζ = 0 the longitudinal modes have their shift for that direction. The moments make some equivalent directions unlike. Each line is only one of those, and its indices don't say which.", "The remaining notes are on the crystal's structure and ground state.", "A real form can lie above another if it is made at high pressure or temperature. DFT can also misrank two forms, as r²SCAN puts rutile above anatase, and hcp Co above bcc.", "In our tests on oxides, the gap in r²SCAN with a U missed measured ones by 0.5 eV on average, and was about as often too wide as too narrow.", "r²SCAN+U can choose the wrong magnetic order, or give one to a crystal that really has none."], "structure": {"origin_choice": 2, "cell": {"a": 8.468}, "sites": [["Mg", "8a", 0.125, 0.125, 0.125], ["Fe", "16d", 0.5, 0.5, 0.5], ["O", "32e", 0.26, 0.26, 0.26]], "relaxed_in": "r²SCAN+U (U = 2.5 eV on Fe)", "starting_structure": "a calculated one from the Materials Project"}, "values": {"has_imaginary_modes": false, "highest_frequency_cm-1": 671, "optical_frequencies_at_gamma_cm-1": [131, 132, 132, 215, 215, 217, 218, 224, 286, 286, 286, 316, 320, 320, 334, 334, 337, 350, 350, 361, 364, 364, 395, 395, 397, 420, 484, 486, 497, 500, 500, 552, 552, 552, 583, 583, 584, 617, 660], "frequencies_at_zone_boundary_cm-1": {"L": [100, 101, 127, 150, 151, 182, 184, 217, 232, 237, 273, 281, 314, 316, 320, 320, 326, 329, 337, 338, 349, 349, 351, 383, 386, 396, 396, 397, 477, 478, 480, 500, 502, 533, 546, 548, 571, 571, 606, 609, 643, 671], "X": [122, 122, 153, 153, 182, 183, 214, 218, 224, 224, 271, 271, 297, 299, 318, 323, 323, 329, 344, 345, 358, 358, 379, 379, 383, 383, 420, 422, 438, 438, 529, 529, 533, 534, 544, 544, 562, 562, 591, 600, 640, 650]}, "dispersion_cm-1": {"(ζ, 0, 0)": {"ζ = 0": [0, 0, 0, 131, 132, 132, 215, 215, 217, 218, 226, 286, 286, 286, 316, 320, 320, 334, 334, 350, 350, 361, 364, 364, 395, 395, 396, 420, 484, 486, 493, 499, 500, 500, 552, 552, 583, 583, 583, 617, 639, 660], "ζ = 1/2*": [87, 87, 141, 141, 142, 150, 201, 208, 226, 226, 250, 269, 269, 317, 321, 327, 327, 336, 347, 347, 361, 375, 376, 376, 381, 381, 393, 396, 464, 471, 506, 509, 509, 510, 549, 549, 578, 578, 592, 622, 628, 660], "ζ = 1": [122, 122, 153, 153, 182, 183, 214, 218, 224, 224, 271, 271, 297, 299, 318, 323, 323, 329, 344, 345, 358, 358, 379, 379, 383, 383, 420, 422, 438, 438, 529, 529, 533, 534, 544, 544, 562, 562, 591, 600, 640, 650]}, "(ζ, ζ, 0)": {"ζ = 0": [0, 0, 0, 131, 132, 132, 215, 216, 217, 218, 225, 286, 286, 286, 316, 320, 321, 334, 336, 350, 350, 361, 364, 364, 395, 395, 396, 420, 484, 486, 492, 497, 500, 501, 552, 552, 582, 583, 584, 617, 641, 660], "ζ = 1/2*": [91, 127, 142, 150, 152, 184, 188, 204, 222, 232, 265, 276, 302, 322, 325, 329, 331, 339, 342, 346, 346, 351, 361, 368, 369, 394, 400, 407, 462, 471, 498, 503, 506, 532, 546, 552, 569, 571, 599, 626, 631, 662], "ζ = 1": [123, 124, 153, 155, 183, 184, 216, 218, 223, 230, 270, 271, 297, 297, 324, 327, 330, 336, 337, 340, 354, 355, 378, 378, 381, 384, 419, 420, 439, 440, 523, 530, 534, 536, 545, 546, 562, 563, 592, 600, 641, 652]}, "(ζ, ζ, ζ)": {"ζ = 0": [0, 0, 0, 131, 132, 132, 215, 216, 217, 218, 225, 286, 286, 286, 316, 320, 321, 334, 336, 350, 350, 361, 363, 364, 394, 395, 396, 420, 484, 486, 492, 497, 500, 501, 552, 552, 582, 583, 584, 617, 642, 660], "ζ = 1/4*": [63, 63, 129, 138, 145, 147, 198, 199, 222, 226, 250, 278, 297, 299, 320, 325, 327, 335, 341, 355, 357, 358, 366, 373, 375, 389, 391, 409, 478, 479, 487, 500, 501, 515, 549, 550, 578, 579, 594, 617, 643, 665], "ζ = 1/2": [100, 101, 127, 150, 151, 182, 184, 217, 232, 237, 273, 281, 314, 316, 320, 320, 326, 329, 337, 338, 349, 349, 351, 383, 386, 396, 396, 397, 477, 478, 480, 500, 502, 533, 546, 548, 571, 571, 606, 609, 643, 671]}}, "density_of_states": {"bin_width_cm-1": 40, "percent_of_modes": [0, 1, 3, 8, 5, 6, 5, 5, 18, 11, 4, 4, 7, 7, 7, 5, 3]}, "mean_frequency_cm-1": 371, "mean_frequency_by_element_cm-1": {"Mg": 340, "Fe": 247, "O": 441}, "debye_temperature_of_the_mean_frequency_K": 712, "widest_gap_cm-1": 7, "branch_groups": [{"branches": 41, "range_cm-1": [0, 643], "kinetic_energy_percent": {"O": 56, "Fe": 29, "Mg": 14}}, {"branches": 1, "range_cm-1": [650, 671], "kinetic_energy_percent": {"O": 86, "Mg": 12}}], "zero_point_energy_meV_per_atom": 69.0, "vibrational_free_energy_meV_per_atom": {"50 K": 69, "100 K": 68, "200 K": 62, "298 K": 48, "600 K": -28, "1000 K": -185}, "vibrational_entropy_J_per_K_mol_atoms": {"50 K": 0.5, "100 K": 2.8, "200 K": 9.7, "298 K": 16.4, "600 K": 31.4, "1000 K": 43.5}, "isochoric_heat_capacity_J_per_K_mol_atoms": {"50 K": 1.4, "100 K": 5.9, "200 K": 14.4, "298 K": 18.9, "600 K": 23.1, "1000 K": 24.3}, "isochoric_specific_heat_at_298_K_J_per_g_K": 0.662, "mean_on_site_force_constant_N_per_m": {"Mg": 187, "Fe": 248, "O": 199}, "rms_displacement_along_one_axis_at_298_K_Å": {"Mg": 0.071, "Fe": 0.067, "O": 0.071}, "rms_displacement_along_one_axis_at_0_K_Å": {"Mg": 0.049, "Fe": 0.039, "O": 0.053}}, "measured": ["Measured: heat capacity 34.35 cal/(mol K) (298 K).", "Measured: heat capacity 144 J/(mol K) (α, 298 K).", "Measured: standard entropy 123.8 J/(mol K), or 17.69 J/(K·mol of atoms) (298 K).", "Measured: standard entropy 123.9 J/(mol K), or 17.7 J/(K·mol of atoms) (298 K).", "Measured: standard entropy 124 J/(mol K) (α, cubic)."], "ground_state": {"method": "r²SCAN+U", "program": "dft", "energy_above_hull_meV_per_atom": 44, "magnetic_order": "antiferromagnetic"}, "notes_on_the_results": {"notes": ["The optical frequencies at Γ are without the shift of the longitudinal modes, which takes none above the highest.", "The zone's boundary is listed only where a wave doubles the cell. The softest mode there has 70% of its kinetic energy on Fe and 25% on O, and moves the atoms mostly across the wavevector. Fe moves furthest.", "The forces are those of its calculated antiferromagnetic order at 0 K.", "The remaining notes are on the crystal's structure and ground state.", "The crystal lies 44 meV per atom above another structure of this formula, one from the Materials Project in space group P4_122."]}, "run_times": {"this_property": ["r²SCAN+U single point, 60 runs (spin-polarised): from 28 s to 1.8 min (both of those: 28 atoms, 108 k-points) on 16 vCPUs (AMD EPYC), summing to 60 min.", "PBEsol+U single point (28 atoms, 36 k-points, spin-polarised): 21 s on 4 vCPUs (AMD EPYC).", "PBEsol+U single point (28 atoms, 150 k-points, spin-polarised): 21 s on 16 vCPUs (AMD EPYC).", "PBEsol+U relaxation (28 atoms, 36 k-points, spin-polarised, 4 steps): 12 s on 16 vCPUs (AMD EPYC).", "PBEsol+U single point with band energies, 2 runs (28 atoms, 150 k-points, spin-polarised): 19 s (bands at 6 k-points) and 43 s (bands at 64 k-points) on 16 vCPUs (AMD EPYC).", "PBEsol+U DFPT permittivity and Born charges with their ground state (28 atoms, 72 k-points, 96-point k-mesh for the field's response in a reduced basis, spin-polarised): 7.1 min on 16 vCPUs (AMD EPYC).", "phonopy, phonon spectrum and thermal properties from given force constants (14 atoms): 4 s on 4 vCPUs (AMD EPYC).", "phonopy, phonon density of states from given force constants (14 atoms): 2 s on 4 vCPUs (AMD EPYC).", "phonopy, phonon dispersion from given force constants (14 atoms): 1 s on 4 vCPUs (AMD EPYC).", "Together these used 18 vCPU-hours."]}}